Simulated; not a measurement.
{"formula": "Y2Ir5InGa2", "space_group": "P4/mbm", "property": "plasma frequency and Fermi velocity", "method": {"name": "r²SCAN", "program": "The DFT code and BoltzTraP2 26.3.1", "known_error": "In our tests on 28 metals, its plasma frequencies missed the measured ones by 13% in the median and were mostly too high, most of all in the magnets Fe and FeSn, at 1.7 and 2.6 times the measured."}, "notes": ["BoltzTraP2 interpolated the bands from 1053 irreducible k-points. The sums over the Fermi surface are at 300 K, without spin–orbit coupling. The plasma frequency is Drude's, unscreened. All electrons are taken to have one mean free path λ, which isn't calculated. Correlations that make electrons heavier are left out."], "structure": {"cell": {"a": 9.724, "c": 3.632}, "sites": [["Y", "4g", 0.175, 0.675, 0], ["Ir", "2c", 0, 0.5, 0.5], ["Ir", "8j", 0.0673, 0.2098, 0.5], ["In", "2a", 0, 0, 0], ["Ga", "4g", 0.3765, 0.8765, 0]], "relaxed_in": "r²SCAN", "starting_structure": "a calculated one from the Alexandria database"}, "values": {"plasma_frequency_eV": 3.84, "rms_fermi_velocity_1e5_m_per_s": 4.8, "resistivity_times_mean_free_path_1e-16_ohm_m2": 17.8, "lowest_plasma_frequency_eV": 2.65, "highest_plasma_frequency_eV": 5.5, "resistivity_times_mean_free_path_along_best_axis_1e-16_ohm_m2": 9.76, "resistivity_times_mean_free_path_along_worst_axis_1e-16_ohm_m2": 30.4}, "ground_state": {"method": "r²SCAN", "program": "dft", "energy_above_hull_meV_per_atom": 57, "magnetic_order": "none"}, "notes_on_the_results": {"notes": ["The plasma frequency is 2.65 eV in the ab plane and 5.50 along c, with a root mean square of 3.84. On their own k-mesh, these sums have 0.42 states per eV and atom at the Fermi level.", "The resistivity times λ is 30.4 × 10⁻¹⁶ Ω m² in the ab plane and 9.76 along c, with a harmonic mean of 17.8."]}, "run_times": {"this_property": ["r²SCAN single point with band energies, 10 runs (20 atoms, 126 k-points): from 16 s (bands at 36 k-points) to 1.8 min (bands at 320 k-points) on 16 vCPUs, summing to 8.1 min.", "BoltzTraP2, band interpolation and Boltzmann transport, 5 runs (20 atoms): from 3 s (11 bands, 175 irreducible k-points) to 11 s (11 bands, 1,053 irreducible k-points) on 4 vCPUs, summing to 28 s.", "Together these used 2.2 vCPU-hours."]}}